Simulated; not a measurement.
{"formula": "Ca2Sb2O7", "space_group": "Imma", "property": "point defect", "of": {"defect": "Ca vacancy", "site": ["Ca", "4c", 0.25, 0.25, 0.25]}, "method": {"name": "HSE06 supercell at one k-point, with the atoms held where r²SCAN left them after a search in PBEsol, and corrected for its size", "program": "VASP 6.6.1, with our DFT code for the band gap and the permittivities, and pydefect 0.10.1 for the correction", "known_error": "This sort of defect wasn't checked systematically, but donors' levels deeper than 0.1 eV were 0.3 eV from measured ones on average, and anion vacancies' 0.5 eV; it binds localised holes less deeply than our study in r²SCAN, by up to 2 eV in the widest gaps."}, "notes": ["VASP then ran HSE06 on six of the defect's structures and on the perfect cell, with the atoms held. Those are the states that were stable in r²SCAN or might become so, and the hybrid hasn't tested any other charge. The valence-band top is the perfect cell's highest level, moved by r²SCAN's step from its k-point to the true top, and the gap of 3.8 eV is HSE06's by our DFT code. These values leave out spin–orbit coupling, which hardly changes the ground state's gap.", "The remaining notes are on the crystal's structure and ground state.", "The gap in r²SCAN is typically 20 to 30% too narrow, by our tests."], "caution": "Some of these results are doubtful; see the notes after them.", "structure": {"cell": {"a": 7.314, "b": 10.228, "c": 7.479}, "sites": [["Ca", "4a", 0, 0, 0], ["Ca", "4c", 0.25, 0.25, 0.25], ["Sb", "4b", 0, 0, 0.5], ["Sb", "4d", 0.25, 0.25, 0.75], ["O", "4e", 0, 0.25, 0.8472], ["O", "8h", 0, 0.0938, 0.2713], ["O", "16j", 0.2086, 0.1182, 0.5634]], "relaxed_in": "r²SCAN", "starting_structure": "a calculated one from the Materials Project"}, "values": {"stable_charges": null, "transition_levels": null}, "ground_state": {"method": "r²SCAN", "program": "our DFT code", "energy_above_hull_meV_per_atom": 0, "magnetic_order": "none"}, "notes_on_the_results": {"notes": ["Charges from +4 to −2 were calculated, in a supercell of 88 atoms whose images lie 10.5 Å apart. There, at one mean-value k-point, away from Γ, VASP relaxed 39 defect structures with PBEsol, and then, with r²SCAN, the best at each charge that the defect held. A relaxation stops, often at its first step in the second functional, once it is predicted to gain under 4 meV more in the first or 8 meV in the second, and that gain is counted. One that runs out of steps may have up to 50 meV left. The size correction (after Kumagai and Oba) uses a static permittivity of 12 to 21 by axis. Of two sites it is on the one that is lowest at a charge of −2, by 0.22 eV in PBEsol. Its other charges were started only there, and on another site its levels may differ.", "Its levels in HSE06 aren't settled, since not every run finished soundly.", "Counting from the valence-band top, the study from r²SCAN's energies, in the same gap, has (+4/+2) unsettled at 0.19 eV; (+2/−1) unsettled at 0.88 eV; (−1/−2) at 1.71 eV. That study's energy at a charge of −1 isn't plain r²SCAN's, whose self-interaction tends to spread a carrier. The trapped hole's energy is taken from its orbital, as calculated in the same structure without that carrier. Not all of that study's levels are settled.", "These further numbers aren't settled. By HSE06's own states, at +4, +1, −1 and −2, (+4/+1) lies 0.19 eV above the valence-band top, (+1/−1) lies 1.21 eV above the valence-band top and (−1/−2) lies 1.22 eV above the valence-band top.", "The remaining notes are on the crystal's structure and ground state.", "Only estimates put some other structures of this formula higher, so one may still be lower. They rest partly on a stored DFT result in our DFT code's r²SCAN+rVV10, shifted by a fit to the scale of our DFT code's r²SCAN, and partly on structures that a learned potential relaxed, and DFT didn't."]}, "run_times": {"this_property": ["Our DFT code, r²SCAN single point (22 atoms, 45 k-points): 6 s on 4 vCPUs (Intel Xeon 6975P-C).", "Our DFT code, HSE06 single point with band energies (22 atoms, 45 k-points, bands at 2 k-points): 1.9 min on 16 vCPUs (AMD EPYC).", "Our DFT code, r²SCAN single point with band energies (22 atoms, 4×4×4 k-mesh, bands at 4 k-points): 14 s on 4 vCPUs (Intel Xeon 6975P-C).", "Our DFT code, r²SCAN DFPT Γ-point phonons, permittivity and Born charges with their ground state (22 atoms, 45 k-points, further k-points of its own for the field's response): 55 s on 16 vCPUs (AMD EPYC).", "pydefect, finite-size charge corrections, 45 runs: 2 to 8 s each on 4 vCPUs, summing to 2.0 min.", "Its runs, timed or not, include those on the perfect crystal, and the semilocal search for the defect's structures."]}}